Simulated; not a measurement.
{"formula": "Sr2Cu2In", "space_group": "Immm", "property": "orbital make-up of the electronic states", "method": {"name": "r²SCAN, with Löwdin's projections of the states", "program": "our DFT code", "known_error": "In our tests on 61 crystals, our DFT code and VASP agreed within 0.05 eV on a centre and 1 point on a share nine times in ten, but another choice of orbitals often changes a share by 10 to 60% of itself, and typically moves a centre by 0.1 eV, or by 0.3 for an early metal's d and 0.7 for a metal's p."}, "notes": ["Our DFT code projects the states on free atoms' orbitals, made orthogonal by Löwdin's method, and our own script averages over energy, so counts and shares are approximate.", "A shell's centre is the mean energy of the middle 80% of its filled states, over all its element's atoms, and its marks are the means around their 10% and 90% points. Its count includes its share of the bonds, so a formally empty shell has one too.", "Energies are from the Fermi level, and states are counted down to −12 eV, or −17 for In 5s and In 5p. A shell may have gaps between its marks, so its centre is a mean and needn't be a level. Weight in a distant band can pull a mark far out, and the centre too.", "Densities of states are of both spins, and are converged to about 5%, except beside narrow peaks and in dips. Those at the Fermi level are averaged over about 0.1 eV, so beside a steep edge they take in its tail.", "The rest of the states lies in shells that aren't named, such as most elements' outer s, or in no orbital, as between the atoms. Most metals' empty p shells aren't projected on, so their neighbours' counts and shares take in part of that weight.", "The empty d shell of Sr is projected on for the shares, and not for the counts.", "The d shell of Sr is wide enough to take in part of the neighbours' states, so its weight at the Fermi level can be too high.", "These states are calculated without spin–orbit coupling, which would split In 5p."], "values": {"filled_shells": {"Cu 3d": {"electrons_per_atom": 9.8, "centre_eV": -2.83, "lower_mark_eV": -3.2, "upper_mark_eV": -2.3}, "In 5s": {"electrons_per_atom": 1.6, "centre_eV": -5.34, "lower_mark_eV": -6.7, "upper_mark_eV": -1.8}, "In 5p": {"electrons_per_atom": 3.3, "centre_eV": -1.56, "lower_mark_eV": -3.9, "upper_mark_eV": -0.2}}, "states_at_the_fermi_level_per_eV_per_atom": 0.5, "mean_states_per_eV_per_atom_in_ranges_from_the_fermi_level": {"−1.5 to 0 eV": 0.52, "−0.3 to 0 eV": 0.53, "0 to 0.3 eV": 0.43, "0 to 1.5 eV": 0.58}, "shares_at_the_fermi_level_percent": {"In 5p": 40, "Sr 4d": 35, "Cu 3d": 7, "In 5s": 1, "the rest": 17}, "states_at_the_fermi_level_per_eV_per_atom_of_its_element": {"Sr 4d": 0.44, "Cu 3d": 0.081, "In 5s": 0.029, "In 5p": 0.98}}, "structure": {"cell": {"a": 4.445, "b": 6.002, "c": 9.565}, "sites": [["Sr", "4i", 0, 0, 0.2988], ["Cu", "4g", 0, 0.2867, 0], ["In", "2b", 0, 0.5, 0.5]], "relaxed_in": "r²SCAN", "starting_structure": "a calculated one from the Alexandria database"}, "ground_state": {"method": "r²SCAN", "program": "our DFT code", "energy_above_hull_meV_per_atom": 51, "magnetic_order": "none"}, "notes_on_the_results": {"notes": ["Within 1.5 eV of the Fermi level the density of states, per eV and atom and averaged over about 0.1 eV, is highest (0.81) at +1.15 eV. Within 1.5 eV of the Fermi level it is lowest (0.33) at the lower end of that range."]}, "run_times": {"this_property": ["Our DFT code, r²SCAN single point with density of states, 2 runs (5 atoms, 9×9×9 k-mesh, 16×16×16 k-mesh for the density of states): 21 s each on 16 vCPUs (AMD EPYC).", "Of these, the runs added for the analysis of the shells (methods run: r²SCAN) used 5.6 vCPU-minutes.", "Of these, the runs added for the analysis of the Fermi level (methods run: r²SCAN) used 5.6 vCPU-minutes.", "A calculation may also rest on runs that weren't added for it."]}}